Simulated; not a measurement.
{"formula": "KNp4O12", "space_group": "C2/m", "property": "Mössbauer parameters", "of": {"nucleus": "237Np"}, "method": {"name": "r²SCAN", "program": "dft", "known_error": "In our tests its isomer shifts missed 6 measured ones by 6 mm/s on average, of a range of 92."}, "notes": ["The parameters are for atoms at rest. They are calculated with harder PAW data than usual. Velocities are for the γ ray of 59.54 keV. They are calculated without the U, on the structure and in the magnetic order that r²SCAN+U gave. The coupling is eQVzz, for the ground level's tabulated quadrupole moment Q of +3886 mb (Stone, IAEA, INDC(NDS)-0833, 2021). A site's number counts its element's sites in the structure's order.", "The isomer shift is against NpAl₂, from the density at the nucleus by a straight line that is fitted to the measured shifts of 6 sites. So few sites, of which only one is in a metal, make the known error itself unsure. The one of Np(VI) was missed by 16 mm/s when it was left out of the fit. We haven't compared this nucleus's calculated couplings with measured ones.", "Spin–orbit coupling is left out, which can move the gradients at and beside Np. In our tests it moved some heavy elements' by next to nothing, and Bi's in Bi₂Se₃ by over half.", "The gradients are those of the magnetic state, whose order, uneven filling of the orbitals or slight distortion can give a site a gradient or an asymmetry that the structure's symmetry forbids.", "The remaining notes are on the crystal's structure and ground state.", "The ground state's moments on neptunium are the spins alone, without the orbital moments that spin–orbit coupling brings. The real moments on neptunium, and their order, may be quite different, or they may vanish.", "With spin–orbit coupling a gap in r²SCAN+U is usually too narrow, so it needn't be nearer the real one than the gap without.", "r²SCAN+U can choose the wrong magnetic order, or give one to a crystal that really has none.", "With a U, an order of the f orbitals can distort a crystal far more than it really does."], "caution": "The crystal's structure or ground state is in some doubt; see the notes after the results.", "values": {"sites": {"Np1": {"isomer_shift_mm_per_s": -55, "quadrupole_coupling_mm_per_s": null}, "Np2": {"isomer_shift_mm_per_s": -28, "quadrupole_coupling_mm_per_s": null}, "Np3": {"isomer_shift_mm_per_s": -57, "quadrupole_coupling_mm_per_s": null}}, "mean_isomer_shift_mm_per_s": -49}, "structure": {"cell": {"a": 8.388, "b": 11.785, "c": 7.27, "beta": 124.35}, "sites": [["K", "2a", 0, 0, 0], ["Np", "2c", 0, 0, 0.5], ["Np", "2d", 0, 0.5, 0.5], ["Np", "4e", 0.25, 0.25, 0], ["O", "4g", 0, 0.2453, 0], ["O", "4i", 0.27, 0, 0.4854], ["O", "8j", 0.1092, 0.1162, 0.7334], ["O", "8j", 0.1471, 0.3679, 0.787]], "relaxed_in": "r²SCAN+U (U = 1 eV on Np)", "starting_structure": "a calculated one from the Alexandria database"}, "ground_state": {"method": "r²SCAN+U", "program": "dft", "energy_above_hull_meV_per_atom": 26, "magnetic_order": "antiferromagnetic"}, "notes_on_the_results": {"notes": ["At Np1 the calculation gives a quadrupole coupling eQVzz of +20.20 mm/s, from Vzz = +10.3 at 67° to its shortest bond (to O) and η = 0.68, with Vzz in 10²¹ V/m².", "At Np2 the calculation gives a quadrupole coupling eQVzz of +72.60 mm/s, from Vzz = +37.1 towards a neighbouring O and η = 0.67, with Vzz in 10²¹ V/m².", "At Np3 the calculation gives a quadrupole coupling eQVzz of +79.57 mm/s, from Vzz = +40.7 towards a neighbouring O and η = 0.58, with Vzz in 10²¹ V/m².", "No quadrupole coupling is given as a value, since the f shell may be partly filled, and this calculation can't be relied on for which of its orbitals are filled.", "No hyperfine field is given, since at Np it usually comes mostly from the 5f electrons' orbital moment, which needs spin–orbit coupling.", "The remaining notes are on the crystal's structure and ground state.", "The crystal's relaxation began in space group Im-3m with 17 atoms in the primitive cell, and didn't keep that symmetry.", "The electrons with a U may settle in several states, and this is the lowest that a search found in this cell.", "The ground state's band edges weren't searched for again with spin–orbit coupling, so its gap with that may be too wide."]}, "run_times": {"this_property": ["r²SCAN single point, 2 runs (34 atoms, spin-polarised): 61 s (16 k-points) and 66 s (80 k-points) on 16 vCPUs.", "r²SCAN single point with electric field gradients (34 atoms, 80 k-points, spin-polarised, 800 eV cutoff): 11 min on 16 vCPUs (Intel Xeon).", "Together these used 3.4 vCPU-hours."]}}